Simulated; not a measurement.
{"material": "amorphous SiO₂/largely crystalline HfO₂ with an oxide layer of 75% Sr and 25% Ba", "family": "dipole layers between amorphous silica and largely crystalline hafnia", "design": {"dopant": "Ba", "codopant": "Sr", "share": 75}, "added_cations_1e14_per_cm2": {"Ba": 1.81, "Sr": 5.44}, "method": "Learned potentials made this structure. NEP89 quenched the two films, and PET-MAD relaxed them, and then, with every mass set to 25 u, melted the middle of the stack at 5000 K, held it at 3200 K for 4.5 ps, cooled it to 1400 K in 9 ps and then to 100 K, and relaxed it. r²SCAN at 500 eV (PAW, Γ point, dipole correction) then relaxed it for up to 12 steps, towards 0.12 eV/Å. Atoms tagged 0 stayed where the potentials put them, and those tagged 2 moved as one body. The undoped stacks' and crystalline oxides' values were calculated beforehand in the DFT code, with the same PAW files. A threshold shift is the vacuum step of a blank, which is the same stack with a layer of HfO₂, less this stack's.", "check_against_measurements": "This method missed its check: for six elements, differences between mean shifts were 0.32 V off, where 0.25 was allowed and predicting no change gives 0.44. That supports a large change's direction, and not its size. The other quantities are unchecked. No measured shift was compared for Ba. Measured with Sr alone, in other stacks: the most negative of five caps of unknown dose (Kirsch et al., Applied Physics Letters, 2008), whose shifts were 0.25 to 0.6 V in size (Sivasubramani et al., VLSI Symposium 2007).", "limits": "There is no silicon channel, gate metal or fixed charge, and the layer was put at the interface by hand. The potentials have no explicit long-range electrostatics. PET-MAD's energies favour large dipoles more than r²SCAN's do, so it probably exaggerates differences between layers. The slab's free faces can set its gap. The melt's height is fixed by an assumed volume for each oxide, which the added thickness mostly repeats.", "note": "This is one small glass. Its step scatters from glass to glass by 0.6 to 1.2 V, depending on the layer, so only the mean of many is a prediction. A state's shares are as the DFT code divides it among the atoms, and another division would give other shares.", "zero_of_the_shifts": "The blank only adds HfO₂ to HfO₂, which should shift nothing, yet its vacuum step lies 0.26 ± 0.05 V from that of the stack with no layer, for an unknown cause. So the zero of these shifts is unsure by about that much, and those from the blank were mostly more negative than the measured ones.", "threshold_shift_of_all_cells_V": {"mean": -1.08, "standard_error": 0.088, "cells": 127, "mean_from_the_stack_with_no_layer": -0.823}, "r2SCAN": {"vacuum_step_hafnia_less_silica_eV": 0.893, "slab_gap_eV": 3.172, "highest_filled_state_shares": {"O": 0.96, "Si": 0.0, "Hf": 0.04, "Sr": 0.0, "Ba": 0.0}, "lowest_empty_state_shares": {"O": 0.64, "Si": 0.31, "Hf": 0.0, "Sr": 0.04, "Ba": 0.0}, "threshold_shift_V": -2.452, "largest_force_left_eV_per_angstrom": 0.111, "dopants": {"Ba": {"effective_coordination_number": 6.26, "oxygen_bond_angstrom": 2.726, "share_of_its_oxygens_on_Si": 0.87, "share_of_its_oxygens_on_Hf": 0.2}, "Sr": {"effective_coordination_number": 4.94, "oxygen_bond_angstrom": 2.511, "share_of_its_oxygens_on_Si": 0.5, "share_of_its_oxygens_on_Hf": 0.57}}, "Si_O_Si_bridges": 43, "oxygens_on_one_Si": 11, "O_O_bonds": 0}, "structure_from_the_learned_potentials": {"cell_angstrom": [10.5, 10.5, 29.0], "elements": "O O Si O O O O Si Si O O Si O O O Si O O Si Si Si O O Si O O O Si O O Si Si O O O O O Si Si O O O Si Si O O Si O O Si O O O O O O O O O Si O Si Si O O O O Si Si O O Si O Hf O Hf O Hf Hf O O Hf Hf O O O O Hf O O O O O O O Hf O Hf O Hf O Hf O O Hf O O Hf O O O Hf O Hf O O O O O Hf O O O Hf O O O O Hf Hf O Hf Hf Hf O O O Hf O O O O O Hf O O O O Sr Sr O Sr O O Sr O Sr Sr Ba Ba", "tags": "0111010001010011100100100000110011000100101011101110101000011010111101111122111211212222112221121111121221112222222211111211121212211212222112221111111111111111", "positions_angstrom": [[2.293, 9.936, 7.111], [8.303, 8.549, 11.96], [3.504, 7.122, 11.147], [2.37, 7.938, 10.295], [10.026, 10.475, 7.316], [3.815, 5.162, 14.651], [7.614, 9.796, 6.007], [3.198, 8.731, 6.517], [0.568, 2.601, 8.584], [7.119, 0.261, 10.404], [9.346, 1.275, 5.219], [3.911, 10.274, 11.543], [1.461, 1.271, 8.592], [9.196, 4.045, 5.351], [6.819, 3.64, 14.735], [5.251, 5.406, 9.276], [7.141, 5.026, 12.473], [6.15, 9.936, 8.163], [1.002, 10.329, 8.011], [0.121, 3.935, 13.099], [3.392, 6.002, 7.393], [3.493, 7.612, 7.67], [1.324, 3.916, 14.149], [0.441, 7.893, 5.716], [5.853, 1.203, 6.201], [0.282, 7.858, 7.358], [1.754, 5.787, 7.459], [6.083, 5.442, 6.658], [4.856, 6.583, 10.331], [4.498, 0.478, 10.18], [0.398, 6.431, 8.168], [9.341, 2.633, 6.14], [0.007, 2.485, 12.337], [0.351, 4.935, 11.839], [2.081, 8.043, 5.444], [0.166, 2.857, 7.042], [4.703, 9.292, 6.035], [1.208, 5.125, 10.49], [6.062, 10.117, 6.546], [10.09, 9.16, 5.135], [3.908, 7.787, 15.279], [6.029, 2.026, 8.662], [3.194, 6.624, 14.361], [9.2, 10.286, 5.911], [0.574, 9.501, 9.368], [1.181, 3.872, 9.412], [9.527, 9.402, 12.521], [9.614, 5.577, 7.573], [8.098, 2.828, 11.419], [6.712, 3.738, 11.501], [9.85, 2.124, 9.632], [6.267, 6.156, 8.101], [3.3, 6.964, 12.799], [4.55, 5.86, 6.192], [4.045, 0.496, 12.968], [10.116, 6.56, 5.205], [7.469, 5.895, 5.885], [5.995, 3.833, 6.662], [8.076, 2.392, 7.12], [5.931, 0.586, 9.434], [4.372, 8.702, 11.519], [9.087, 5.544, 5.996], [9.443, 1.941, 11.195], [3.85, 4.76, 8.363], [2.257, 10.363, 11.314], [0.395, 8.714, 11.894], [2.697, 5.565, 10.854], [1.408, 9.132, 10.72], [6.465, 2.39, 7.144], [6.196, 4.369, 10.065], [0.347, 6.351, 9.745], [7.707, 4.769, 14.031], [3.39, 5.439, 17.318], [8.151, 9.008, 19.261], [4.689, 0.429, 21.855], [8.181, 1.691, 23.434], [3.513, 1.613, 18.999], [2.555, 7.29, 17.142], [2.049, 4.457, 16.081], [6.427, 2.842, 23.863], [10.046, 4.711, 20.08], [4.9, 9.53, 16.371], [9.927, 4.277, 22.332], [9.937, 8.971, 20.154], [4.688, 5.679, 21.85], [9.934, 0.401, 23.808], [1.177, 0.435, 21.851], [4.683, 6.939, 23.431], [0.777, 5.797, 17.313], [8.048, 3.79, 18.253], [9.936, 8.092, 23.861], [8.184, 8.407, 22.048], [4.686, 8.406, 22.043], [6.308, 9.288, 20.164], [1.496, 3.433, 17.847], [4.682, 1.691, 23.434], [8.456, 0.567, 18.865], [4.681, 3.263, 19.521], [3.253, 0.064, 16.229], [7.176, 1.986, 18.046], [9.407, 0.375, 11.699], [1.178, 1.692, 23.433], [6.188, 9.592, 14.945], [1.178, 3.159, 22.042], [1.18, 6.942, 23.428], [6.02, 1.784, 19.911], [0.675, 1.039, 16.022], [1.319, 5.069, 19.176], [6.437, 0.401, 23.806], [4.68, 3.153, 22.039], [2.93, 5.649, 23.794], [9.934, 9.529, 22.335], [8.176, 5.685, 21.851], [2.929, 4.272, 22.329], [8.178, 3.158, 22.044], [1.172, 5.682, 21.848], [3.054, 2.759, 15.878], [2.07, 7.07, 19.226], [5.474, 3.208, 17.756], [9.694, 0.306, 17.182], [3.106, 9.528, 20.16], [2.931, 8.089, 23.86], [3.033, 4.379, 20.12], [2.214, 1.537, 17.289], [0.84, 0.454, 18.558], [6.431, 5.65, 23.807], [7.721, 6.978, 18.979], [6.431, 8.091, 23.865], [4.822, 0.167, 19.646], [6.436, 9.525, 22.337], [8.189, 0.434, 21.853], [1.269, 9.135, 19.346], [8.107, 5.169, 19.642], [6.429, 4.276, 22.334], [8.214, 1.41, 16.423], [9.928, 2.843, 23.861], [2.931, 0.4, 23.802], [8.182, 6.939, 23.435], [2.93, 2.841, 23.859], [6.231, 4.58, 20.186], [5.756, 0.184, 17.8], [1.183, 8.409, 22.037], [9.927, 5.651, 23.804], [2.934, 9.525, 22.334], [5.624, 2.833, 12.177], [9.763, 9.529, 14.098], [4.282, 8.196, 17.807], [1.739, 6.619, 15.134], [5.696, 5.064, 16.327], [9.706, 7.268, 15.879], [8.84, 8.99, 17.354], [3.698, 2.978, 13.445], [1.122, 8.677, 17.359], [7.623, 6.156, 14.868], [8.371, 9.072, 9.588], [9.282, 4.339, 13.899], [4.65, 7.064, 19.899], [1.761, 10.286, 14.272], [6.265, 7.768, 13.16], [7.194, 1.181, 13.899]]}, "structure_after_r2SCAN": {"cell_angstrom": [10.5, 10.5, 29.0], "elements": "O O Si O O O O Si Si O O Si O O O Si O O Si Si Si O O Si O O O Si O O Si Si O O O O O Si Si O O O Si Si O O Si O O Si O O O O O O O O O Si O Si Si O O O O Si Si O O Si O Hf O Hf O Hf Hf O O Hf Hf O O O O Hf O O O O O O O Hf O Hf O Hf O Hf O O Hf O O Hf O O O Hf O Hf O O O O O Hf O O O Hf O O O O Hf Hf O Hf Hf Hf O O O Hf O O O O O Hf O O O O Sr Sr O Sr O O Sr O Sr Sr Ba Ba", "tags": "0111010001010011100100100000110011000100101011101110101000011010111101111122111211212222112221121111121221112222222211111211121212211212222112221111111111111111", "positions_angstrom": [[2.293, 9.936, 7.111], [8.275, 8.44, 11.867], [3.473, 7.09, 11.051], [2.358, 7.893, 10.147], [10.026, 10.475, 7.316], [3.973, 5.048, 14.269], [7.614, 9.796, 6.007], [3.198, 8.731, 6.517], [0.568, 2.601, 8.584], [6.932, 0.203, 10.485], [9.346, 1.275, 5.219], [3.924, 10.183, 11.408], [1.461, 1.271, 8.592], [9.196, 4.045, 5.351], [6.762, 3.35, 14.442], [5.276, 5.35, 9.246], [7.206, 4.844, 12.308], [6.15, 9.936, 8.163], [1.002, 10.329, 8.011], [0.129, 3.762, 12.99], [3.392, 6.002, 7.393], [3.493, 7.612, 7.67], [1.385, 3.741, 13.952], [0.441, 7.893, 5.716], [5.853, 1.203, 6.201], [0.282, 7.858, 7.358], [1.754, 5.787, 7.459], [6.083, 5.442, 6.658], [4.851, 6.444, 10.354], [4.346, 0.424, 9.998], [0.398, 6.431, 8.168], [9.341, 2.633, 6.14], [0.047, 2.343, 12.173], [0.269, 4.851, 11.786], [2.081, 8.043, 5.444], [0.166, 2.857, 7.042], [4.703, 9.292, 6.035], [1.154, 5.109, 10.479], [6.062, 10.117, 6.546], [10.09, 9.16, 5.135], [3.888, 7.573, 15.123], [6.029, 2.026, 8.662], [3.2, 6.442, 14.164], [9.2, 10.286, 5.911], [0.56, 9.494, 9.345], [1.16, 3.864, 9.397], [9.499, 9.282, 12.438], [9.614, 5.577, 7.573], [8.088, 2.661, 11.309], [6.732, 3.608, 11.318], [9.814, 2.065, 9.533], [6.267, 6.156, 8.101], [3.163, 7.058, 12.678], [4.55, 5.86, 6.192], [4.18, 0.395, 12.808], [10.116, 6.56, 5.205], [7.469, 5.895, 5.885], [5.995, 3.833, 6.662], [8.076, 2.392, 7.12], [5.844, 0.583, 9.42], [4.399, 8.625, 11.314], [9.087, 5.544, 5.996], [9.443, 1.815, 11.094], [3.85, 4.76, 8.363], [2.249, 10.235, 11.33], [0.376, 8.587, 11.824], [2.642, 5.547, 10.808], [1.391, 9.044, 10.669], [6.465, 2.39, 7.144], [6.329, 4.335, 9.896], [0.302, 6.338, 9.738], [7.706, 4.498, 13.868], [3.463, 5.225, 17.039], [8.084, 8.701, 18.823], [4.619, -0.023, 21.431], [8.111, 1.239, 23.01], [3.451, 1.212, 18.639], [2.54, 7.06, 16.939], [2.056, 4.224, 15.92], [6.357, 2.39, 23.439], [9.948, 4.296, 19.698], [4.841, 9.28, 16.029], [9.857, 3.825, 21.908], [9.843, 8.604, 19.74], [4.618, 5.227, 21.426], [9.864, -0.051, 23.384], [1.107, -0.017, 21.427], [4.613, 6.487, 23.008], [0.766, 5.516, 17.105], [7.94, 3.498, 17.77], [9.866, 7.64, 23.437], [8.114, 7.955, 21.624], [4.616, 7.954, 21.619], [6.247, 8.868, 19.746], [1.473, 3.167, 17.594], [4.612, 1.239, 23.01], [8.452, 0.225, 18.413], [4.626, 2.834, 19.15], [3.232, -0.136, 15.894], [7.121, 1.627, 17.652], [9.392, 0.225, 11.521], [1.108, 1.24, 23.009], [6.142, 9.275, 14.607], [1.108, 2.707, 21.618], [1.11, 6.49, 23.004], [5.963, 1.37, 19.523], [0.647, 0.841, 15.66], [1.264, 4.793, 18.987], [6.367, -0.051, 23.382], [4.61, 2.701, 21.616], [2.86, 5.197, 23.37], [9.864, 9.077, 21.911], [8.106, 5.233, 21.427], [2.859, 3.82, 21.905], [8.108, 2.706, 21.62], [1.102, 5.23, 21.424], [3.058, 2.552, 15.642], [2.038, 6.79, 18.956], [5.395, 2.786, 17.372], [9.612, -0.033, 16.674], [3.008, 9.211, 19.794], [2.861, 7.637, 23.436], [2.982, 3.982, 19.748], [2.138, 1.285, 16.988], [0.741, 0.166, 18.16], [6.361, 5.198, 23.383], [7.665, 6.614, 18.55], [6.361, 7.639, 23.441], [4.753, -0.277, 19.228], [6.366, 9.073, 21.913], [8.119, -0.018, 21.429], [1.176, 8.912, 19.014], [8.041, 4.804, 19.222], [6.359, 3.824, 21.91], [8.127, 1.082, 15.988], [9.858, 2.391, 23.437], [2.861, -0.052, 23.378], [8.112, 6.487, 23.012], [2.86, 2.389, 23.435], [6.172, 4.19, 19.75], [5.792, -0.131, 17.417], [1.113, 7.957, 21.614], [9.857, 5.199, 23.38], [2.864, 9.073, 21.91], [5.544, 2.724, 11.815], [9.728, 9.454, 14.001], [4.207, 8.117, 17.622], [1.768, 6.326, 14.948], [5.754, 4.747, 16.146], [9.711, 6.843, 15.708], [8.763, 8.644, 16.931], [3.736, 2.827, 13.284], [1.065, 8.396, 17.014], [7.589, 5.867, 14.722], [8.33, 9.133, 9.578], [9.294, 4.096, 13.818], [4.716, 6.614, 19.485], [1.77, 10.053, 14.021], [6.246, 7.42, 12.973], [6.965, 0.887, 13.501]]}, "run_times": ["melt and quench of 2 cells with the learned potential PET-MAD, 64 runs (160 atoms): 2,636 to 7,212 s each on 4 vCPUs (AMD EPYC, Intel Xeon).", "r²SCAN relaxation, 127 runs (160 atoms): 93 to 1,221 s each on 16 vCPUs (AMD EPYC, Intel Xeon).", "HSE06 single point, 4 runs (160 atoms): 686 to 1,504 s each on 16 vCPUs (AMD EPYC, Intel Xeon)."]}